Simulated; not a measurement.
{"formula": "GeSi", "space_group": "Pmma", "property": "band gap", "method": {"name": "HSE06, without phonons or spin–orbit coupling, but for the values that name the coupling", "program": "dft"}, "notes": ["HSE06's band edges were sought on its k-mesh, at points where the ground state's bands lie at or near their edges, and where its own levels pointed to a narrower gap. So a place that symmetry doesn't fix is usually taken from those bands, and is only rough.", "Coordinates of k are in the reciprocal axes of the conventional cell."], "structure": {"cell": {"a": 3.922, "b": 3.927, "c": 5.549}, "sites": [["Ge", "2e", 0.25, 0, 0.1306], ["Si", "2f", 0.25, 0.5, 0.38]], "relaxed_in": "r²SCAN", "starting_structure": "a calculated one from the Alexandria database"}, "values": {"band_gap_eV": 0.9, "gap_type": "indirect", "valence_top_at": "Γ", "conduction_bottom_at": "near k = (0.47, 0.5, 0)", "least_direct_gap_eV": 1.14, "least_direct_gap_at": "Γ", "band_gap_with_spin_orbit_eV": 0.86}, "measured": ["Measured on Si0.5Ge0.5 (alloy, amorphous): optical gap 1.43 eV (film, hydrogenated a-Si,Ge:H, about 50 at.% Ge, magnetron sputtered, Tauc plot).", "Measured on Si0.5Ge0.5 (alloy, amorphous): optical gap 1.45 eV (film, hydrogenated a-Si,Ge:H, about 50 at.% Ge, glow discharge, Tauc plot)."], "ground_state": {"method": "r²SCAN", "program": "dft", "energy_above_hull_meV_per_atom": 10, "band_gap_eV": 0.57, "magnetic_order": "none"}, "notes_on_the_results": {"notes": ["The gap with spin–orbit coupling is HSE06's, less the 0.04 eV that the coupling takes from the gap in r²SCAN on this structure."], "on_the_method": {"known_error": "In our tests on 27 semiconductors to which it gave under 1 eV, HSE06 missed the measured gap by 0.2 eV on average."}}, "run_times": {"this_property": ["HSE06 single point with band energies (4 atoms, 245 k-points, bands at 7 k-points): 10 s on 16 vCPUs (AMD EPYC).", "r²SCAN+SOC single point with band energies (4 atoms, 200 k-points, with a search for the band edges over many further k-points): 5 s on 16 vCPUs (AMD EPYC).", "Together these used 4.0 vCPU-minutes.", "Of these, the runs added for a study of the band edges with spin–orbit coupling (methods run: r²SCAN+SOC) used 80 vCPU-seconds.", "A calculation may also rest on runs that weren't added for it."]}}